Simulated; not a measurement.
{"formula": "C10H12AgN5O3", "space_group": "C2/c", "property": "effective masses", "method": {"name": "r²SCAN+rVV10 without spin–orbit coupling or phonons, as the bare bands' conductivity masses, averaged over each edge's carriers at 300 K", "program": "The DFT code and BoltzTraP2 26.3.1"}, "notes": ["A carrier's mass is the harmonic mean over directions.", "The distance to the next band is the least at one k-point, among the states within 0.1 eV of the edge.", "A density-of-states mass gives the effective density of states at 300 K, and can lie under the conductivity mass where a band isn't parabolic.", "Values are capped at 50 mₑ. A heavier mass is only rough, and the interpolation's noise can make it far too light.", "Coordinates of k are in the reciprocal axes of the conventional cell.", "The remaining notes are on the crystal's structure and ground state.", "r²SCAN+rVV10 puts Cu's and Ag's filled d levels too high, so such a compound's gap is typically 0.6 to 1.1 eV too narrow, and can close."], "caution": "Some of these results are doubtful; see the notes after them.", "structure": {"cell": {"a": 6.959, "b": 11.959, "c": 14.774, "beta": 94.24}, "sites": [["Ag", "4e", 0, 0.1073, 0.25], ["C", "8f", 0.0007, 0.1951, 0.4408], ["C", "8f", 0.0299, 0.2021, 0.5335], ["C", "8f", 0.1548, 0.1257, 0.5806], ["C", "8f", 0.2054, 0.0451, 0.435], ["C", "8f", 0.2441, 0.0456, 0.5276], ["O", "4e", 0, 0.509, 0.25], ["O", "8f", 0.1298, 0.3334, 0.7954], ["N", "4e", 0, 0.6143, 0.25], ["N", "8f", 0.0851, 0.1181, 0.3902], ["N", "8f", 0.1856, 0.1269, 0.6716], ["H", "8f", 0.0422, 0.2661, 0.9298], ["H", "8f", 0.0957, 0.2531, 0.0961], ["H", "8f", 0.1417, 0.1928, 0.7077], ["H", "8f", 0.1599, 0.4837, 0.9402], ["H", "8f", 0.211, 0.4239, 0.2988], ["H", "8f", 0.2281, 0.4835, 0.1066]], "relaxed_in": "r²SCAN+rVV10", "starting_structure": "a measured one from the Crystallography Open Database"}, "values": {"electron_mass_mₑ": 19, "electron_masses_by_direction_mₑ": {"at 5° from [101]": 9.9, "at 26° from a": 24, "along b": "over 50"}, "electron_density_of_states_mass_mₑ": 14, "effective_density_of_conduction_states_at_300_K_per_cm3": 1.3e+21, "conduction_bottom_at": "near k = (0.28, 0, 0.41)", "distance_to_the_next_conduction_band_eV": 0.0, "hole_mass_mₑ": 8.3, "hole_masses_by_direction_mₑ": {"at 2° from the normal to the ab plane": 5.0, "along b": 11, "at 2° from a": 14}, "hole_density_of_states_mass_mₑ": 8.5, "effective_density_of_valence_states_at_300_K_per_cm3": 6.2e+20, "valence_top_at": "near k = (0, 0.67, 0)", "distance_to_the_next_valence_band_eV": 0.0}, "ground_state": {"method": "r²SCAN+rVV10", "program": "dft", "energy_above_hull_meV_per_atom": 309, "magnetic_order": "none"}, "notes_on_the_results": {"notes": ["Electrons, whose edge lies at a point near k = (0.28, 0, 0.41): 9.88 mₑ at 5° from [101], 24.3 at 26° from a and 57 along b, with a harmonic mean of 18.8. Their density-of-states mass, with all bands and valleys, is 13.9 mₑ. At the edge's own wavevector, the next band lies 0.12 eV higher. Among the states within 0.1 eV of the edge, that vertical distance falls to zero.", "HSE06 puts the valence top near k = (0.28, 0, 0.41), so the holes' masses may differ from these.", "The remaining notes are on the crystal's structure and ground state.", "Its volume ends 7% smaller than in the measured structure from which it began. The calculation leaves out thermal and zero-point expansion."], "on_the_method": {"known_error": "We have no test on crystals of molecules or on bands as narrow as its electrons' and holes', whose masses depend strongly on the functional, and whose real carriers often hop as small polarons."}}, "run_times": {"this_property": ["r²SCAN+rVV10 single point with band energies, 6 runs (62 atoms, 16 k-points): from 7 s (bands at 2 k-points) to 2.2 min (bands at 320 k-points) on 16 vCPUs, summing to 6.4 min.", "BoltzTraP2, band interpolation and Boltzmann transport (62 atoms, 6 bands, 366 irreducible k-points): 4 s on 4 vCPUs (AMD EPYC).", "Together these used 1.7 vCPU-hours."]}}